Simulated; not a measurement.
{"formula": "RbLiGa2Cl8", "space_group": "R-3", "property": "electric field gradients and quadrupole couplings", "method": {"name": "r²SCAN+rVV10", "program": "dft", "known_error": "In our tests on 74 crystals, 83 quadrupole couplings of various elements lay typically 10% from the measured ones, and within 25% four times in five, though small ones can be far off."}, "notes": ["The gradients are for atoms at rest. Vzz is the tensor's principal value of largest size. A coupling is the size of eQVzz/h, for the isotope's tabulated quadrupole moment Q (Stone, IAEA, INDC(NDS)-0833, 2021). A site's number counts its element's sites in the structure's order.", "The remaining notes are on the crystal's structure and ground state.", "The gap of a halide in r²SCAN+rVV10 is typically 25 to 35% too narrow, by our tests."], "structure": {"cell": {"a": 6.238, "c": 26.666}, "sites": [["Rb", "3a", 0, 0, 0], ["Li", "3b", 0, 0, 0.5], ["Ga", "6c", 0, 0, 0.2471], ["Cl", "6c", 0, 0, 0.329], ["Cl", "18f", 0.0004, 0.3294, 0.8898]], "relaxed_in": "r²SCAN+rVV10", "starting_structure": "a calculated one from the Alexandria database"}, "values": {"sites": {"Rb": {"Vzz_1e21_V_per_m2": 0.22, "asymmetry": 0.0, "isotope": "87Rb", "quadrupole_coupling_size_MHz": 0.723, "highest_NQR_line_MHz": 0.362}, "Li": {"Vzz_1e21_V_per_m2": -0.009, "asymmetry": 0.0, "isotope": "7Li", "quadrupole_coupling_size_MHz": 0.0089, "highest_NQR_line_MHz": 0.0044}, "Ga": {"Vzz_1e21_V_per_m2": 0.151, "asymmetry": 0.0, "isotope": "69Ga", "quadrupole_coupling_size_MHz": 0.626, "highest_NQR_line_MHz": 0.313}, "Cl1": {"Vzz_1e21_V_per_m2": 16.6, "asymmetry": 0.0, "Vzz_axis": "along c (towards a neighbouring Ga)", "isotope": "35Cl", "quadrupole_coupling_size_MHz": 32.7, "highest_NQR_line_MHz": 16.4}, "Cl2": {"Vzz_1e21_V_per_m2": 17.3, "asymmetry": 0.26, "Vzz_axis": "towards a neighbouring Ga", "isotope": "35Cl", "quadrupole_coupling_size_MHz": 34.2, "highest_NQR_line_MHz": 17.3}}}, "ground_state": {"method": "r²SCAN+rVV10", "program": "dft", "energy_above_hull_meV_per_atom": 0, "magnetic_order": "none"}, "notes_on_the_results": {"notes": ["By Löwdin's projections, Cl1's p orbital along the axis of Vzz holds 1.62 electrons, and the two across it 1.92 each on average; Cl2's p orbital along the axis of Vzz holds 1.62 electrons, and the two across it 1.92 each on average. These counts move charge from anions to cations, so they compare only between sites with like neighbours, and to about 0.03 electron. In our tests such counts followed large changes of a gradient, but not always those of about 10%."]}, "run_times": {"this_property": ["r²SCAN+rVV10 single point with electric field gradients (12 atoms, 196 k-points): 6 s on 16 vCPUs (AMD EPYC).", "r²SCAN+rVV10 single point (12 atoms, 196 k-points): 19 s on 16 vCPUs (Intel Xeon).", "Together these used 6.7 vCPU-minutes."]}}